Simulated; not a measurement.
{"formula": "CsBi4F13", "space_group": "I-4", "property": "refractive index and optical absorption", "method": {"name": "r²SCAN with spin–orbit coupling, by independent particles, with the shift that would give HSE06's gap without the coupling, and without excitons, local fields or phonons", "program": "dft", "known_error": "In our tests it missed 15 measured gaps of compounds of Tl, Pb or Bi by 0.4 eV on average, mostly too low, and eight refractive indices were 4% too high."}, "notes": ["Each transition is smeared by 0.1 eV, which limits how well an onset is placed.", "The remaining notes are on the crystal's structure and ground state.", "Without spin–orbit coupling, the gap in r²SCAN of a compound of Pb, Bi or Po can be far wider than the real one, as it is in PbTe and Bi₂Te₃.", "With spin–orbit coupling a gap in r²SCAN is usually too narrow, so it needn't be nearer the real one than the gap without."], "values": {"refractive_index_at_long_wavelengths": 1.76, "electronic_permittivity": 3.1, "refractive_index_at_589_nm": 1.79, "birefringence_at_long_wavelengths": 0.003, "birefringence_at_589_nm": 0.002, "abbe_number": 38, "onset_of_direct_absorption_at_1_per_μm_eV": 5.93, "onset_above_band_gap_eV": 0.2, "onset_of_direct_absorption_at_10_per_μm_eV": 6.02, "direct_absorption_at_589_nm_per_μm": 0, "efficiency_of_an_ideal_solar_cell_0.5_μm_thick_by_direct_absorption_percent": 0.0}, "structure": {"cell": {"a": 9.289, "c": 6.562}, "sites": [["Cs", "2a", 0, 0, 0], ["Bi", "8g", 0.0429, 0.3049, 0.5013], ["F", "2c", 0, 0.5, 0.25], ["F", "8g", 0.0588, 0.3595, 0.8926], ["F", "8g", 0.0942, 0.8536, 0.6472], ["F", "8g", 0.1171, 0.7528, 0.2769]], "relaxed_in": "r²SCAN", "starting_structure": "a guess, made by putting other elements into another crystal's structure, and relaxing or resizing it with learned potentials"}, "ground_state": {"method": "r²SCAN", "program": "dft", "energy_above_hull_meV_per_atom": 12, "magnetic_order": "none"}, "notes_on_the_results": {"notes": ["Every transition is moved up by 0.91 eV, which without the coupling would make the least direct gap 6.69 eV, as in HSE06. The coupling narrows r²SCAN's least direct gap by 0.76 eV, to 5.02 eV, which the shift makes 5.93 eV. It narrows r²SCAN's band gap by 0.74 eV, and the same change turns the 6.47 eV in HSE06 into 5.72 eV.", "All polarisations reach 1 per μm together, at 5.93 eV.", "Up to 13 eV, the mean ε₂, smoothed by 0.1 eV, has peaks of 4.8 at 6.6 eV, 3.9 at 8.6 eV and 3.4 at 10.0 eV.", "Without the coupling, by the same functional and shift, absorption would reach 1 per μm at 6.72 eV, which is 0.25 eV above its band gap of 6.47 eV; the spread between polarisations would be 0.09 eV; the index at 589 nm would be 1.76; the Abbe number would be 45.7; a film's efficiency would be 0.0%."]}, "run_times": {"this_property": ["r²SCAN single point (18 atoms, 32 k-points): 13 s on 4 vCPUs (Intel Xeon).", "HSE06 single point with band energies (18 atoms, 3×3×3 k-mesh, bands at 7 k-points): 48 s on 16 vCPUs (Intel Xeon).", "r²SCAN+SOC single point with band energies (18 atoms, 32 k-points, with a search for the band edges over many further k-points): 18 s on 16 vCPUs (Intel Xeon).", "r²SCAN+SOC single point with independent-particle optics (18 atoms, 5×5×5 k-mesh, 15×15×15 k-mesh for the optics, 286 bands): 39 min on 16 vCPUs (Intel Xeon).", "r²SCAN single point with independent-particle optics (18 atoms, 5×5×5 k-mesh, 15×15×15 k-mesh for the optics, 143 bands): 4.7 min on 16 vCPUs (Intel Xeon).", "r²SCAN single point with independent-particle optics (18 atoms, 81 k-points, 143 bands, k·p interpolation between the k-points): 95 s on 4 vCPUs (Intel Xeon).", "Together these used 12 vCPU-hours."]}}